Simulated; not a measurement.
{"material": "amorphous Si₉₅Sr₅ oxide", "family": "silicate glasses and oxynitrides", "design": {"base": "Si", "second": "Sr", "second_percent": 5, "third": null, "third_percent": 0, "fourth": null, "fourth_percent": 0, "nitrogen": 0}, "nominal_atomic_percent": {"O": 66.1, "Si": 32.2, "Sr": 1.69}, "method": "One cell of this glass, which learned potentials quenched from the melt and DFT then relaxed. One cell's values scatter about the glass's. Springs kept the hot anions from pairing. So fast a quench leaves more disorder than a real glass has, and the composition may really crystallise or unmix. VASP then calculated the cells in r²SCAN+rVV10 at one k-point, without spin. A cell counts as relaxed if no force is over 0.15 eV/Å. A learned potential proposes how the ions follow a strain or a field, and directions in which it slides are pinned. That can leave one cell's modulus a fifth too high. The moduli are Voigt's averages, an upper bound. Neighbours are counted within 1.32 times the cation's usual distance to its three nearest anions, and their means are over the cations. The mean bond length averages each kind of bond's median. The formation energy is from the elements' crystals and molecules, whose runs had their own cutoff and k-meshes, with no correction. The electrons' responses are plain r²SCAN's. The spectrum is of independent electrons on a finer mesh, with the empty bands raised by HSE06's shift. Tauc's line is fitted where α is 30,000 to 200,000 per cm, and no gap is given where it ends well below the cells' lowest transitions. The index is at 633 nm, from ε∞ in a finite field, with that spectrum's dispersion.", "check_against_measurements": {"summary": "Against measurements on dense films and bulk glasses of oxides and oxynitrides, this method's mean error, and its root-mean-square error in a change, were: density 1% low and 5% (45 cases); Young's modulus 18% low and 21% (29 cases); index 1% high and 3% (34 cases); dielectric constant κ 3% low and 37% (76 cases); Tauc gap 13% low and 23% (31 cases, and 1 with no value). Over amorphous materials of all sorts, they were 1% high and 2% for 50 bond lengths, and 1% high and 13% for 53 coordination numbers. No formation energy or thermal conductivity was compared.", "properties": {"density": {"bar": "met", "least_change_taken_as_resolved": "12%"}, "Young's modulus": {"bar": "missed, with an error in a change of 21% (23% among films), against a bar of 11% and 64% for predicting no change", "least_change_taken_as_resolved": "26%"}, "refractive index": {"bar": "missed, with an error in a change of 4.1% among films, against a bar of 3.5% and 19% for predicting no change", "least_change_taken_as_resolved": "7%"}, "dielectric constant κ": {"bar": "missed, with an error in a change of 37% (45% among films), against a bar of 15% and 90% for predicting no change", "least_change_taken_as_resolved": "57%"}, "Tauc gap": {"bar": "missed, with an error in a change of 23%, against a bar of 9% and 39% for predicting no change", "least_change_taken_as_resolved": "26%"}, "mean bond length": {"bar": "missed, with an error in a change of 2.7% among films, against a bar of 2% and 22% for predicting no change", "least_change_taken_as_resolved": "4%"}, "mean coordination number": {"bar": "missed, with an error in a change of 13% (15% among films), against a bar of 10% and 69% for predicting no change", "least_change_taken_as_resolved": "17%"}}}, "atoms_in_the_cell": {"O": 67, "Si": 33, "Sr": 1}, "density_g_per_cm3": 2.549, "youngs_modulus_gpa": 88.859, "mean_coordination": 4.059, "mean_bond_length_angstrom": 1.667, "formation_energy_ev_per_atom": -2.993, "bulk_modulus_gpa": 55.418, "shear_modulus_gpa": 36.041, "failures": [], "structure_from_the_learned_potential": {"cubic_cell_side_angstrom": 11.095, "positions_angstrom": {"O": [[9.371, 7.148, 6.754], [9.245, 9.394, 5.222], [4.489, 8.957, 6.715], [7.942, 7.266, 4.594], [9.979, 11.089, 3.041], [5.265, 2.127, 5.128], [9.768, 7.597, 9.258], [4.124, 8.108, 1.511], [0.385, 10.233, 7.44], [7.336, 4.539, 8.914], [7.118, 8.436, 6.8], [2.215, 3.63, 7.224], [1.168, 4.245, 3.817], [6.664, 4.88, 0.975], [9.093, 2.921, 10.088], [4.962, 10.672, 4.804], [7.605, 9.038, 2.532], [10.272, 1.599, 0.91], [3.296, 5.336, 8.785], [1.157, 11.038, 9.787], [4.366, 4.61, 4.788], [8.35, 6.415, 2.244], [4.183, 5.46, 1.894], [3.745, 2.662, 9.157], [10.475, 3.293, 6.255], [9.022, 5.201, 11.024], [6.852, 2.195, 7.957], [5.186, 0.901, 10.768], [10.121, 7.931, 0.683], [2.674, 1.495, 0.173], [5.973, 7.019, 2.967], [3.315, 2.692, 3.424], [6.013, 3.416, 3.105], [8.433, 2.732, 4.28], [0.552, 6.471, 5.017], [3.585, 6.984, 3.929], [9.84, 5.085, 8.53], [9.792, 0.333, 8.999], [3.11, 7.576, 10.163], [2.698, 10.838, 6.251], [8.027, 2.632, 1.609], [5.404, 6.671, 5.911], [7.639, 7.263, 10.981], [7.997, 0.782, 10.905], [0.932, 10.873, 1.314], [1.532, 7.923, 1.242], [7.285, 10.808, 8.532], [10.768, 8.592, 3.134], [1.736, 8.457, 6.132], [0.034, 6.14, 2.455], [4.985, 0.339, 7.372], [0.633, 1.71, 7.873], [8.496, 9.539, 10.428], [0.64, 6.618, 7.671], [5.122, 4.07, 7.426], [4.519, 3.364, 0.424], [6.777, 0.954, 3.303], [9.702, 4.906, 4.418], [7.145, 0.502, 5.967], [1.512, 2.125, 5.32], [5.218, 7.278, 8.469], [0.529, 10.394, 4.825], [0.852, 1.852, 2.851], [5.02, 5.864, 10.578], [3.011, 9.931, 0.169], [2.847, 6.154, 6.274], [7.824, 4.081, 6.38]], "Si": [[9.118, 3.748, 5.397], [11.033, 0.793, 2.083], [0.059, 7.657, 1.88], [6.561, 0.697, 7.49], [8.814, 4.441, 9.606], [4.45, 6.909, 2.563], [4.704, 3.236, 4.073], [9.028, 8.039, 10.615], [1.324, 9.992, 6.156], [8.428, 8.105, 5.852], [1.956, 0.066, 0.084], [4.114, 2.037, 10.645], [6.078, 0.753, 4.773], [6.733, 3.764, 7.599], [0.237, 0.306, 8.537], [7.502, 7.564, 3.065], [4.059, 6.114, 5.223], [7.371, 2.507, 3.069], [10.167, 6.612, 8.052], [4.141, 6.541, 9.441], [0.062, 5.424, 3.904], [5.077, 4.819, 0.695], [5.611, 7.84, 7.003], [8.851, 2.056, 0.341], [3.589, 3.885, 8.119], [4.254, 10.474, 6.285], [2.878, 8.352, 0.472], [8.429, 10.931, 9.648], [1.736, 2.734, 3.838], [0.919, 2.756, 6.685], [1.424, 6.903, 6.285], [7.867, 5.919, 0.804], [10.309, 9.835, 4.05]], "Sr": [[6.219, 10.391, 1.114]]}}, "structure_relaxed_by_dft": {"cubic_cell_side_angstrom": 11.077, "positions_angstrom": {"O": [[9.362, 7.134, 6.74], [9.225, 9.386, 5.216], [4.479, 8.941, 6.713], [7.925, 7.252, 4.594], [9.941, 0.004, 3.024], [5.268, 2.122, 5.122], [9.748, 7.593, 9.242], [4.13, 8.092, 1.506], [0.374, 10.225, 7.419], [7.315, 4.546, 8.908], [7.111, 8.433, 6.8], [2.203, 3.635, 7.207], [1.176, 4.238, 3.809], [6.665, 4.864, 0.983], [9.074, 2.921, 10.066], [4.96, 10.647, 4.798], [7.589, 9.03, 2.536], [10.265, 1.587, 0.883], [3.291, 5.327, 8.774], [1.143, 11.013, 9.774], [4.349, 4.596, 4.779], [8.354, 6.41, 2.244], [4.172, 5.439, 1.889], [3.731, 2.654, 9.136], [10.45, 3.299, 6.249], [9.023, 5.196, 11.009], [6.849, 2.2, 7.952], [5.181, 0.878, 10.712], [10.11, 7.928, 0.682], [2.674, 1.49, 0.172], [5.974, 6.986, 2.955], [3.309, 2.663, 3.419], [5.996, 3.402, 3.088], [8.412, 2.722, 4.286], [0.554, 6.446, 5.02], [3.586, 6.98, 3.926], [9.823, 5.079, 8.507], [9.761, 0.34, 8.986], [3.114, 7.56, 10.149], [2.688, 10.829, 6.237], [8.036, 2.642, 1.616], [5.409, 6.657, 5.905], [7.622, 7.249, 10.965], [7.97, 0.789, 10.896], [0.934, 10.845, 1.319], [1.538, 7.907, 1.244], [7.256, 10.785, 8.532], [10.749, 8.583, 3.132], [1.724, 8.452, 6.104], [0.037, 6.13, 2.449], [4.97, 0.348, 7.359], [0.622, 1.716, 7.869], [8.479, 9.53, 10.426], [0.651, 6.621, 7.67], [5.108, 4.068, 7.407], [4.533, 3.338, 0.418], [6.774, 0.946, 3.295], [9.683, 4.897, 4.401], [7.142, 0.498, 5.968], [1.496, 2.116, 5.314], [5.223, 7.264, 8.465], [0.521, 10.396, 4.802], [0.837, 1.854, 2.84], [5.026, 5.844, 10.563], [3.009, 9.913, 0.165], [2.855, 6.153, 6.278], [7.804, 4.092, 6.371]], "Si": [[9.095, 3.75, 5.39], [11.01, 0.79, 2.072], [0.063, 7.647, 1.879], [6.547, 0.701, 7.488], [8.8, 4.441, 9.588], [4.448, 6.89, 2.558], [4.694, 3.223, 4.065], [9.012, 8.031, 10.603], [1.313, 9.988, 6.133], [8.416, 8.096, 5.848], [1.952, 0.063, 0.082], [4.112, 2.023, 10.614], [6.079, 0.743, 4.767], [6.717, 3.77, 7.589], [0.224, 0.308, 8.524], [7.494, 7.551, 3.065], [4.06, 6.103, 5.22], [7.363, 2.501, 3.065], [10.156, 6.606, 8.041], [4.144, 6.524, 9.43], [0.065, 5.412, 3.896], [5.078, 4.796, 0.696], [5.608, 7.829, 6.998], [8.838, 2.058, 0.337], [3.577, 3.879, 8.099], [4.242, 10.457, 6.277], [2.88, 8.336, 0.473], [8.402, 10.918, 9.642], [1.73, 2.722, 3.832], [0.908, 2.757, 6.677], [1.428, 6.897, 6.279], [7.862, 5.907, 0.809], [10.279, 9.83, 4.037]], "Sr": [[6.196, 10.351, 1.098]]}}, "run_times": ["melt and quench on the learned potential PET-MAD-S 1.6 (with VASP's single points, to correct its pressure), 6 runs (100 to 101 atoms): 6,493 to 7,587 s each on 4 vCPUs (AMD EPYC).", "r²SCAN+rVV10 relaxation in VASP, 6 runs (100 to 101 atoms): 298 to 774 s each on 16 vCPUs (AMD EPYC, Intel Xeon).", "r²SCAN response to a field in VASP, 4 runs (100 to 101 atoms): 816 to 1,301 s each on 16 vCPUs (AMD EPYC, Intel Xeon).", "r²SCAN response to a field in VASP (again, by damped steps, as the Born charges had missed their sum rule), 4 runs (100 to 101 atoms): 1,382 to 2,436 s each on 16 vCPUs (AMD EPYC, Intel Xeon).", "r²SCAN+rVV10 force constants in VASP, 4 runs (100 to 101 atoms): 527 to 655 s each on 16 vCPUs (AMD EPYC, Intel Xeon).", "r²SCAN+rVV10 elastic constants in VASP, 6 runs (100 to 101 atoms): 516 to 1,176 s each on 16 vCPUs (AMD EPYC, Intel Xeon).", "HSE06 levels in VASP, 4 runs (100 to 101 atoms): 149 to 200 s each on 16 vCPUs (AMD EPYC).", "r²SCAN optical spectrum in VASP, 4 runs (100 to 101 atoms): 349 to 766 s each on 16 vCPUs (AMD EPYC, Intel Xeon)."]}